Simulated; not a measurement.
{"formula": "FeMo2S4", "space_group": "C2/c", "property": "magnetic ordering temperature, exchange couplings and magnons", "method": {"name": "r²SCAN linear response, with a classical Monte Carlo", "program": "The DFT code and UppASD 6.0.2"}, "notes": ["The spins are turned slightly, with all the electrons free to relax, and the energy is mapped on E = −Σ J e·e over pairs of unit vectors, so a positive J favours parallel spins.", "The magnons are from linear spin-wave theory without anisotropy.", "The Curie–Weiss temperature is much rougher than an ordering temperature, and can have the wrong sign where couplings compete.", "A coupling's neighbours are the number of such pairs that an atom of its first site has, on average.", "With the same couplings, quantum spins S would have mean-field and Curie–Weiss temperatures (S + 1)/S times as large as these classical ones.", "The remaining notes are on the crystal's structure and ground state.", "r²SCAN's large moments can open a gap in a chalcogenide or pnictide of Fe, Co or Ni that is really a metal, as FeSe is, though a real gap may also be over twice as wide.", "r²SCAN can choose the wrong magnetic order, or give one to a crystal that really has none.", "r²SCAN puts the magnetic metals Cr, Fe and Co too low in energy beside many of their compounds, so this crystal's energy above the hull may be too high."], "caution": "Some of these results are doubtful; see the notes after them.", "values": {"neel_temperature_K": 56, "mean_field_temperature_K": 191, "curie_weiss_temperature_K": -284, "model_keeps_the_order": true, "magnon_bandwidth_meV": 30, "fastest_magnon_speed_km_per_s": 8.6, "slowest_magnon_speed_km_per_s": 1.9, "mean_spins_with_what_they_induce_μB": {"Fe": 3.82}, "chief_couplings": [{"pair": "Fe–Fe", "distance_Å": 3.29, "neighbours": 2, "spins": "opposed", "J_meV": -21.3}, {"pair": "Fe–Fe", "distance_Å": 5.74, "neighbours": 1, "spins": "opposed", "J_meV": -5.7}, {"pair": "Fe–Fe", "distance_Å": 6.56, "neighbours": 2, "spins": "parallel", "J_meV": 1.8}, {"pair": "Fe–Fe", "distance_Å": 6.8, "neighbours": 5, "spins": "20% opposed", "J_meV": -1.3}, {"pair": "Fe–Fe", "distance_Å": 6.8, "neighbours": 1, "spins": "opposed", "J_meV": -0.2}, {"pair": "Fe–Fe", "distance_Å": 6.92, "neighbours": 2, "spins": "parallel", "J_meV": -1.8}, {"pair": "Fe–Fe", "distance_Å": 7.02, "neighbours": 1, "spins": "opposed", "J_meV": -4.3}, {"pair": "Fe–Fe", "distance_Å": 8.21, "neighbours": 1, "spins": "opposed", "J_meV": -2.5}]}, "structure": {"cell": {"a": 11.9, "b": 6.557, "c": 13.024, "beta": 114.92}, "sites": [["Fe", "8f", 0.241, 0.1232, 0.2496], ["Mo", "8f", 0.0897, 0.1512, 0.9923], ["Mo", "8f", 0.0985, 0.4009, 0.4939], ["S", "8f", 0.0177, 0.1283, 0.1344], ["S", "8f", 0.0387, 0.3807, 0.6466], ["S", "8f", 0.2348, 0.133, 0.8872], ["S", "8f", 0.2471, 0.3797, 0.3948]], "relaxed_in": "r²SCAN", "starting_structure": "a measured one from the Crystallography Open Database"}, "measured": ["The measured magnetic order of its Fe atoms is antiferromagnetic, by neutron diffraction, on a powder, at low temperature, for the crystal whose published structure has space group Cc (Vaqueiro et al., Chemistry of Materials, 2002).", "The measured Néel temperature of its Fe atoms is 110 K, on a powder, for the crystal whose published structure has space group Cc (Vaqueiro et al., Chemistry of Materials, 2002).", "A real order can be non-collinear, or repeat over a longer distance than any of the few arrangements that are calculated."], "ground_state": {"method": "r²SCAN", "program": "dft", "energy_above_hull_meV_per_atom": 69, "magnetic_order": "antiferromagnetic"}, "notes_on_the_results": {"notes": ["In this calculation it is an insulator, with a gap of 0.32 eV. That is judged on a k-mesh, between whose points so narrow a gap may close.", "All of one atom's couplings add up to: Fe +49.3 meV. In such a sum each counts as positive where it favours this order. The model fades them out between 7 and 14 Å, and each sum is of the faded ones, though the chief couplings are given whole. In the model, parallel spins lie 61 meV per spin above this order, with the structure held.", "In the model this order is stable against every small turn, so no spiral, canting or other order lies lower.", "In one direction its order has next to no stiffness, since its layers or chains are hardly coupled or since couplings cancel, and a lone layer or chain of such spins never quite orders. So the Monte Carlo's figure is only an estimate: the temperature at which the order spreads across the finite sample that was simulated, or across one of its layers. Whether and where the real crystal orders would depend on its anisotropy and on quantum fluctuations, which are left out.", "The response is on a k-mesh of 64 points, with a smearing of 0.05 eV.", "For Cr, Mn, Fe and Ni, r²SCAN's couplings are usually too strong (judging by Alaei et al., arXiv:2504.15764). Classical spins order too low, which partly hides that in the temperature.", "The remaining notes are on the crystal's structure and ground state.", "The crystal's relaxation began in space group Cc with 28 atoms in the primitive cell, and ended within 0.03 Å of the higher symmetry of space group C2/c."]}, "run_times": {"this_property": ["r²SCAN single point (28 atoms, 32 k-points, spin-polarised, light settings): 19 s on 16 vCPUs (AMD EPYC).", "r²SCAN single point with exchange couplings (28 atoms, 64 k-points, spin-polarised): 24 min on 16 vCPUs (Intel Xeon).", "UppASD, classical Heisenberg Monte Carlo temperature scan with the model's ground state and spin waves (4 spins and 220 couplings per cell, supercells of some thousands of spins): 2.6 min on 2 vCPUs (AMD EPYC).", "Together these used 6.4 vCPU-hours."]}}